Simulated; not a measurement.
{"series": "The residual resistivity of W (bcc) with N between the sites", "what_changes": "their number", "about": "These values are gathered from the members' own records, and the series may have further members that aren't given here. A pair of members is compared in the methods that have both. The methods disagree on it if two put it in opposite orders, each by more than any stated margin, and it's otherwise too close to tell if one is within that margin. Signs are counted likewise. A percentage is null where the mean size is within the margin. Agreement between methods doesn't show that they're right.", "quantities": [{"quantity": "the residual resistivity, in µΩ·cm", "methods_and_checks": ["The Kubo–Greenwood formula on plane-wave DFT in VASP, with our own extrapolation from an added scattering rate η to none, in three random supercells of about 200 sites, with their atoms at rest after relaxations by a learned potential and then PBEsol. That potential alone chose the place between the sites. The cells' scatter leaves a value unsure by several per cent or more, in all the methods alike, so close members' order is unsure. We didn't calculate whether a crystal would hold so much disorder. We compared about 680 of our results with about 3 defects for each 100 sites, in PBEsol, with the dilute limit by another method and program, which they needn't match exactly. In hosts with ample carriers, about 530 defects with no spin gave a median of 0.99 times that limit, with four fifths between 0.78 and 1.22 times, and all between 0.3 and 2.5. Another 70 weak scatterers, whose limit is under 5 µΩ·cm, gave 0.8 to 2.3 times, and 34 that were run with spin 0.2 to 1.9. In semimetals and other hosts with few carriers, 46 gave 0.1 to 3.3 times. That leaves out the cases that we call unresolved and ten whose guests lay in another place, and no larger amount was compared. The functionals share these errors, so their spread is no bound on them. This method narrowly passed its lab check on crystals. r²SCAN (or PBEsol, for three with moments) was off by a factor of 1.32 on average, where our limit for passing is 1.35, against the measured residual resistivities of 21 crystals with 2 to 26% of vacancies or solutes. It gave 0.6 to 1.3 times the measured value, but 3.5 times for one nitride whose perfect crystal is unstable. It put in the right order all ten pairs that differ only in amount, and whose measured values differ by over 20%. None had interstitials or exchanged atoms, and none was of NiAl, TiN, Ru, Mo, Rh or Ir."], "members": [{"member": "3.0 for each 100 of all its sites", "note": "Spin–orbit coupling, which these values lack, raised the resistivity of a lone defect of their sort by 27% in our other runs.", "r²SCAN": 23.9, "PBEsol": 22.6, "LDA": 21.2}, {"member": "6.0 for each 100 of all its sites", "note": "Spin–orbit coupling, which these values lack, raised the resistivity of a lone defect of their sort by 27% in our other runs.", "r²SCAN": 44.3, "PBEsol": 41.4, "LDA": 39.9}, {"member": "12.0 for each 100 of all its sites", "note": "Spin–orbit coupling, which these values lack, raised the resistivity of a lone defect of their sort by 27% in our other runs.", "r²SCAN": 65.6, "PBEsol": 63.0, "LDA": 62.5}], "agreement": {"margin": 2.0, "all methods": {"on_each_member's_sign": {"agree": 3, "disagree": 0}, "on_each_pair's_order": {"agree": 3, "disagree": 0}}, "PBEsol against r²SCAN": {"on_each_member's_sign": {"agree": 3, "disagree": 0}, "on_each_pair's_order": {"agree": 3, "disagree": 0}, "mean_difference": -2.27, "mean_absolute_difference_as_percent_of_the_mean_size": 5.1, "mean_absolute_difference_in_changes_between_members_as_percent_of_their_mean_size": 3.8}, "LDA against r²SCAN": {"on_each_member's_sign": {"agree": 3, "disagree": 0}, "on_each_pair's_order": {"agree": 3, "disagree": 0}, "mean_difference": -3.4, "mean_absolute_difference_as_percent_of_the_mean_size": 7.6, "mean_absolute_difference_in_changes_between_members_as_percent_of_their_mean_size": 4.1}}}]}